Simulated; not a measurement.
{"formula": "Ba2Cu3O4Cl2", "space_group": "I4/mmm", "property": "relaxed structure and ground state", "method": {"name": "optB86b-vdW", "program": "VASP 6.6.1", "in_general": "The crystal is relaxed with density functional theory in VASP, a plane-wave PAW code, using optB86b-vdW, a nonlocal van der Waals functional, with spin. DFT starts from a learned potential's guess (PET-MAD or PET-OMat) where that lies near the starting structure, and from the starting structure too where the guess goes far. A few collinear magnetic orders are tried wherever a moment survives, and the relaxation keeps the starting symmetry unless such an order lowers it. All this is at 0 K, for perfectly ordered crystals, without zero-point energy, spin–orbit coupling or a Hubbard U. VASP gives the energies, forces and stresses, and our own optimiser moves the atoms and the cell, with the stress corrected for the finite cutoff.", "caveats": ["The ground state's runs didn't search the filling of the open d or f shell, so a state of lower energy, perhaps with a gap, may have been missed."]}, "values": {"volume_Å3_per_atom": 19.17, "density_g_per_cm3": 4.73, "formation_energy_eV_per_atom": -1.687, "band_gap_eV": 0.0, "magnetic_order": "ferromagnetic", "net_spin_moment_μB_per_formula_unit": 0.8, "largest_atomic_spin_moment_μB": 0.43}, "structure": {"cell": {"a": 5.529, "c": 13.796}, "sites": [["Ba", "4e", 0, 0, 0.36], ["Cu", "2a", 0, 0, 0], ["Cu", "4c", 0, 0.5, 0], ["O", "8h", 0.2449, 0.2449, 0], ["Cl", "4d", 0, 0.5, 0.25]], "relaxed_in": "optB86b-vdW", "starting_structure": "a measured one from the Crystallography Open Database", "before_relaxation": {"space_group": "I4/mmm", "cell": {"a": 5.517, "c": 13.808}, "sites": [["Ba", "4e", 0, 0, 0.36], ["Cu", "2a", 0, 0, 0], ["Cu", "4c", 0, 0.5, 0], ["O", "8h", 0.25, 0.25, 0], ["Cl", "4d", 0, 0.5, 0.25]]}}, "measured": ["Measured at an unlisted temperature: a = 5.517 Å and c = 13.808 Å (Kipka and Müller-Buschbaum, Zeitschrift für anorganische und allgemeine Chemie, 1976; COD 2002172). The relaxed volume is 0.3% larger. In the measured cell, the relaxed fractional coordinates put every atom within 0.04 Å of its measured place."], "notes_on_the_results": {"notes": ["Relaxed Ba₂Cu₃O₄Cl₂: space group I4/mmm, 11 atoms in the primitive cell, 19.17 Å³ per atom, 4.73 g/cm³", "Neighbours: Ba has 4 O at 2.78 Å and 4 Cl at 3.15 Å. Cu1 has 4 O at 1.92 Å [CuO₄ square]. Cu2 has 4 O at 1.96 Å [CuO₄ square]. O has 3 Cu (1 at 1.92 and 2 at 1.96 Å) and 2 Ba at 2.78 Å. Cl has 4 Ba at 3.15 Å. The shortest Cu–Cu distance is 2.76 Å, Ba–Cu 3.37 Å and Ba–Ba 3.86 Å.", "Formation energy: −1.687 eV per atom, from bcc Ba (space group Im-3m), fcc Cu (space group Fm-3m), O₂ molecules and Cl₂ molecules.", "Magnetism: undecided, since the lowest states are too close to rank with confidence. One has opposed spins and no net moment, and the results here are for another, which is ferromagnetic, with a net moment of 0.80 μB per formula unit (μ₀M = 0.044 T). The moments within atomic spheres, whose radii are about 0.4 of each atom's shortest bond and so grow with it, are Cu1 0.43, O 0.07 μB.", "No state is clearly lower than this one, of those found from 14 collinear starts. On the structure relaxed from parallel spins, rougher runs with fewer k-points give the states these energies in meV per magnetic atom, by the share of Cu1–Cu1 pairs that are opposed: none at 5.53 Å and all at 7.93 Å, −1.2; parallel, 0; half at 5.53 Å and 1/4 at 7.93 Å, +6.3; all at 5.53 Å and half at 7.93 Å (0.3 μB on Cu), +16.8. With the full k-points, and relaxed only where that promised a gain, the best other state lies 0.2 meV per magnetic atom lower. That is within these runs' error, and here parallel spins are shown. The list leaves out the state without moments, which lies at +41. The atoms that count as magnetic here are 1/3 of the Cu.", "Band gap (optB86b-vdW): none, so it is a metal. Its electrons could fill whole bands, but these overlap the next by at least 0.92 eV. The density of states at the Fermi level, averaged over about 0.1 eV, is 0.24 per eV per atom. Its spin polarisation is 47%, in favour of the majority spin."]}, "run_times": {"this_calculation": ["VASP, optB86b-vdW single point, 11 runs (11 atoms): from 41 s (75 k-points, light settings) to 2.8 min (200 k-points, spin-polarised) on 16 vCPUs, summing to 18 min.", "VASP, optB86b-vdW single point, 7 runs (spin-polarised): from 2.0 min (22 atoms, 32 k-points, light settings) to 9.8 min (44 atoms, 16 k-points, light settings) on 32 vCPUs, summing to 31 min.", "The learned potential PET-OMat, finite-difference Hessian to precondition DFT's relaxation (11 atoms): 12 s on 4 vCPUs (Intel Xeon).", "VASP, optB86b-vdW relaxation (11 atoms, 147 k-points, spin-polarised, 4 steps): 7.5 min on 16 vCPUs (Intel Xeon).", "VASP, optB86b-vdW single point with band energies (11 atoms, 200 k-points, bands at 60 k-points, spin-polarised): 4.3 min on 16 vCPUs (Intel Xeon).", "Together these used 25 vCPU-hours."]}}